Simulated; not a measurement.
{"formula": "Co2MnSb", "space_group": "Fm-3m", "property": "plasma frequency and Fermi velocity", "method": {"name": "r²SCAN", "program": "The DFT code and BoltzTraP2 26.3.1", "known_error": "In our tests on 28 metals, its plasma frequencies missed the measured ones by 13% in the median and were mostly too high, most of all in the magnets Fe and FeSn, at 1.7 and 2.6 times the measured."}, "notes": ["BoltzTraP2 interpolated the bands from 145 irreducible k-points. The sums over the Fermi surface are at 300 K, without spin–orbit coupling. The plasma frequency is Drude's, unscreened. All electrons are taken to have one mean free path λ, which isn't calculated. Correlations that make electrons heavier are left out.", "These are the figures of the magnetic order that is given, and can change much with that order.", "The remaining notes are on the crystal's structure and ground state.", "r²SCAN can give a metal moments that are too large, or that the real one lacks, and can choose the wrong order."], "values": {"plasma_frequency_eV": 5.22, "rms_fermi_velocity_1e5_m_per_s": 8.43, "resistivity_times_mean_free_path_1e-16_ohm_m2": 15.3, "spin_polarisation_of_current_percent": 100}, "structure": {"cell": {"a": 5.973}, "sites": [["Co", "8c", 0.25, 0.25, 0.25], ["Mn", "4a", 0, 0, 0], ["Sb", "4b", 0.5, 0.5, 0.5]], "relaxed_in": "r²SCAN", "starting_structure": "a calculated one from the Materials Project"}, "ground_state": {"method": "r²SCAN", "program": "dft", "energy_above_hull_meV_per_atom": 0, "magnetic_order": "ferromagnetic"}, "notes_on_the_results": {"notes": ["The mean plasma frequency is 5.22 eV for the majority spin and 0.00 eV for the minority spin, which add in squares. In these sums the two spins have 0.20 and 0.00 states per eV and atom. With one relaxation time, the current's spin polarisation is 100%, in favour of the majority spin."]}, "run_times": {"this_property": ["r²SCAN single point with band energies, 3 runs (4 atoms, 16×16×16 k-mesh, spin-polarised): from 22 s (bands at 56 k-points) to 46 s (bands at 320 k-points) on 4 vCPUs, summing to 95 s.", "BoltzTraP2, band interpolation and Boltzmann transport, 2 runs (4 atoms, 6 bands): 10 s (56 irreducible k-points) and 11 s (145 irreducible k-points) on 4 vCPUs (Intel Xeon).", "Together these used 7.7 vCPU-minutes."]}}